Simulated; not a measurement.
{"subject": "Diffusion of one Ag adatom on bare rutile TiO₂(110)", "series": ["Adatoms on bare rutile TiO₂(110), in which the adatom changes", "Ag adatoms on bare faces of compounds and semiconductors, in which the substrate changes"], "substrate": "The cell has Ti₃₆H₁₂O₇₈ and one adatom, in 10.97 × 10.97 Å at 72°, and is 25.6 Å high. The slab was cut from the bulk crystal, with 3 trilayers, of which the lowest is held. Its back has split water, which stands in for the crystal below. Its lattice constants are r²SCAN+rVV10's. Binding on this face swings with the number of layers. On the bare slab, split water is bound about 0.1 eV (8%) more strongly than the mean for six and seven layers, and NH₃ within 2% of it. The slab's highest filled level lies in its lower half, about 0.3 eV inside the upper half's gap. The clean slab was relaxed in each semilocal method, also from one random shake, which found nothing lower by over 0.02 eV.", "method": {"r²SCAN+rVV10": "Plane-wave PAW in the DFT code, with a cutoff of 570 eV (the middle of a smooth one), 2 × 2 k-points centred on Γ, Gaussian smearing of 0.01 eV extrapolated to zero, and a dipole correction. Spin is collinear, with a free moment. Each site and saddle is converged to 0.03 eV/Å on DFT's own forces, and each saddle's DFT curvature along its path is negative or nearly zero, unless a doubt says otherwise. Forces had an SCF tolerance of 1e-6 eV an atom, which is looser than the default. Each energy had the default, and the program's search for lower electronic states.", "rev-vdW-DF2": "Converged in the same way in the same cell, with a cutoff of 510 eV. r²SCAN+rVV10's points didn't give its barriers, so it had a search of its own, from those paths.", "PBEsol": "Converged in the same way in the same cell, with a cutoff of 510 eV. r²SCAN+rVV10's points didn't give its barriers, so it had a search of its own, from those paths.", "HSE06+D3(BJ)": "Single points on r²SCAN+rVV10's structures, at 510 eV, with the search for lower electronic states. D3 has its published weights, under which its coefficients can jump along a path, so the barriers are HSE06's without it. Only each route's highest saddle was repeated.", "search": "The learned potential PET-MAD-S v1.6.0, corrected to this case's 247 r²SCAN+rVV10 points, proposed the structures. From 16 unlike places it found 5 sites and traced 16 paths between sites. Exchange with the surface's atoms isn't covered. Every energy here is DFT's, but which sites a saddle joins, and the stability of each point in other directions, rest on that corrected potential. Routes that stop at a minimum beneath the surface weren't sought.", "left_out": "The energies have no zero-point or thermal part, and no spin–orbit coupling. The cell is neutral, and the surface has no defects but those named."}, "known_errors": ["Against 87 measured barriers on flat faces, mostly of metals, r²SCAN+rVV10's median error is 26% (0.08 eV), more often too high than too low, which misses our mark of 20%. Between cases that share an adatom or a substrate and differ by over 0.1 eV, it has the right order in 169 of 186 pairs, with a mean error of 47% of the mean difference. The measurements have errors too, and those of different laboratories sometimes differ severalfold. Only 9 of them aren't on metals (Ge(001), Si(001), TiO2(110), graphene), and there the median error is 31% (0.09 eV), or 26% in PBEsol.", "Against 26 measured adsorption energies of metal atoms, nearly all on metals, r²SCAN+rVV10's median error is 26% (0.53 eV; always guessing the measured median gives 15%), and it binds too strongly in 21. That misses our mark of 10%.", "A harder search from other starts, begun on another potential, was made for 19 random cases of this sort (4 slower ones, on the less symmetric faces above all, had not ended, and may do worse). It changed 1 of 18 barriers by over 0.03 eV (+0.12 eV), and 3 more had a value in only one of the searches. Rearranged structures are only met by chance, and it met one over 0.1 eV below the usual search's lowest in 4 of those cases. In one its lowest site was 0.1 eV (3%) lower.", "Thicker or wider slabs of this sort weren't tried with an adatom."], "meanings": "An adsorption energy is from the clean slab and the free atom, and is negative where the atom binds. A barrier for hopping is the highest saddle on the lowest route that was found from the adatom's lowest site to a copy of it, less that site's energy. A structure counts as rearranged, and not as a site, if an atom of the slab has left its place, or if the adatom lies over 2 Å below where it would touch the slab from above (by covalent radii).", "doubts": ["Some of these results are doubtful; see the notes after them."], "energies_eV": {"barrier for hopping, in the easiest direction": {"r²SCAN+rVV10": 0.024, "PBEsol": 0.209}, "barrier for hopping, in any other direction": {"rev-vdW-DF2": 0.345, "PBEsol": 0.518}, "adsorption energy": {"r²SCAN+rVV10": -1.074, "rev-vdW-DF2": -0.828, "PBEsol": -0.937, "HSE06+D3(BJ)": -0.706}}, "not_found": ["rev-vdW-DF2 has no barrier for hopping in the easiest direction, as it didn't converge on a saddle at the top of the path.", "HSE06 has no barrier for hopping in the easiest direction, as it puts the saddle's structure 0.040 eV below the site's.", "r²SCAN+rVV10 has no barrier for hopping in any other direction, as it didn't converge on a saddle at the top of the path."], "agreement_between_methods": ["The barrier for hopping spans 0.185 eV among these 2 methods, or 159% of their mean size.", "The adsorption energy spans 0.368 eV among these 4 methods, or 42% of their mean size.", "They agree on the sign of each energy that more than one of them gives."], "rates_per_second": {"about": "At 25, 100, 250 and 400 °C, for crossing one copy of that saddle from the site that its barrier counts from, by transition-state theory with no tunnelling or recrossing. Every method takes r²SCAN+rVV10's prefactors, which treat the adatom alone, on a held slab, as a quantum harmonic oscillator. The prefactors haven't been checked against measurements, and an error of 0.1 eV in a barrier changes a rate 49-fold at 25 °C and 5.6-fold at 400 °C.", "hopping, in the easiest direction": {"prefactor": "9.5e11, 9.5e11, 9.5e11, 9.5e11 (from vibrations of 1.2, 2.2 and 4.2 THz at the site, and 2.6 and 4.2 THz across the saddle)", "note": "The barrier is under 3 kT from 25 °C in r²SCAN+rVV10. The motion is then no longer by separate hops, and the rate is only a scale.", "r²SCAN+rVV10": "3.7e11, 4.5e11, 5.6e11, 6.3e11", "PBEsol": "2.8e8, 1.4e9, 9.2e9, 2.6e10", "fastest_over_slowest": "1.3e3, 3.2e2, 61, 24"}, "hopping, in any other direction": {"prefactor": "9.5e11, 9.5e11, 9.5e11, 9.5e11 (assumed to be that for hopping in the easiest direction, so these rates may be tenfold off or more)", "rev-vdW-DF2": "1.4e6, 2.1e7, 4.5e8, 2.5e9", "PBEsol": "1.7e3, 9.6e4, 9.7e6, 1.3e8", "fastest_over_slowest": "8.4e2, 2.2e2, 46, 20"}}, "routes_in_r²SCAN+rVV10": {"barrier for hopping, in the easiest direction": "The route runs along the [001] rows. On the corrected potential the route has 5 moves, of 1.2, 1.2, 2.9, 1.2 and 1.2 Å, and advances by (-2.4, -1.7) Å."}, "sites_and_saddles_in_r²SCAN+rVV10": {"lowest site": {"nearest_neighbours_A": "2 O at 2.27, 1 O at 2.52, 1 Ti at 2.88", "height_over_the_clean_slab's_outermost_atom_A": 1.34, "most_displaced_atom_of_the_slab": "Ti, by 0.22 Å", "adatom's_Bader_charge_e": 0.73, "adatom's_Hirshfeld_moment_muB": 0.0, "atoms_around_the_adatom_A": "Ag 0.00 0.00 0.00; O 0.50 1.77 -1.34; O -1.84 0.05 -1.34; O 0.53 -0.73 -2.36; Ti -0.72 0.98 -2.61; Ti 0.05 -2.58 -2.79; Ti 2.44 -0.83 -2.79; O 2.91 1.02 -2.42; O -1.85 -2.47 -2.42; Ti -3.06 -0.85 -2.40; Ti 1.73 2.66 -2.40; O -1.86 2.55 -2.47; O 1.97 -2.69 -2.45"}, "saddle of the hop in the easiest direction": {"energy_over_the_lowest_site_eV": 0.024, "nearest_neighbours_A": "2 O at 2.21, 1 Ti at 2.94", "height_over_the_clean_slab's_outermost_atom_A": 1.63, "most_displaced_atom_of_the_slab": "Ti, by 0.23 Å", "adatom's_Bader_charge_e": 0.73, "adatom's_Hirshfeld_moment_muB": 0.0, "cell's_moment_muB": 0.5, "adatom's_rough_share_of_the_motion_along_the_path": 0.98, "atoms_around_the_adatom_A": "Ag 0.00 0.00 0.00; O 1.39 0.58 -1.62; O -0.97 -1.15 -1.62; Ti 0.22 -0.30 -2.92; O -0.98 1.34 -2.72; O 1.40 -1.91 -2.74; Ti -2.19 -2.04 -2.68; Ti 2.61 1.48 -2.68"}}, "in_the_other_searches": {"rev-vdW-DF2": {"lowest site": {"nearest_neighbours_A": "2 O at 2.22, 1 Ti at 3.00", "size_of_the_adatom's_moment_muB": 0.0}}, "PBEsol": {"lowest site": {"nearest_neighbours_A": "2 O at 2.23, 1 O at 2.56, 1 Ti at 2.85", "size_of_the_adatom's_moment_muB": 0.0}, "saddle of the easiest hop": {"nearest_neighbours_A": "1 O at 2.15, 2 O at 2.71, 1 Ti at 3.07, 2 Ti at 3.32", "size_of_the_adatom's_moment_muB": 0.18}}}, "clean_surface": {"band_edges_on_a_Γ_centred_2x2_mesh_from_the_vacuum_eV": {"r²SCAN+rVV10": [-7.53, -5.3], "HSE06+D3(BJ)": [-8.27, -4.88]}, "the_same_at_the_k_points_of_the_adatom's_runs,_which_can_miss_the_edges": {"r²SCAN+rVV10": [-7.53, -5.3], "HSE06+D3(BJ)": [-8.27, -4.88]}}, "free_atom": {"moment_muB": {"r²SCAN+rVV10": 1.0, "rev-vdW-DF2": 1.0, "PBEsol": 1.0, "HSE06+D3(BJ)": 1.0}}, "notes_on_the_results": {"doubts": ["The search in r²SCAN+rVV10, rev-vdW-DF2 and PBEsol ended with a site or path that DFT hadn't converged and that might change a barrier.", "In rev-vdW-DF2 and PBEsol the routes are those of an earlier round of the search. The last round's corrected potential lost one of them, or put its site or top at a point that DFT hadn't converged, within 0.1 eV.", "In r²SCAN+rVV10 the lowest site and saddle of the hop in the easiest direction have partly filled or nearly touching levels, so the energy and moment there may depend on the cell and the k-mesh, and no polaron was sought.", "For the lowest site and saddle of the hop in the easiest direction, the program warned in HSE06+D3(BJ) of excitonic instability.", "For the lowest site, the program warned in HSE06+D3(BJ) that it couldn't confirm the electronic state as the lowest.", "For the lowest site, the program warned in HSE06+D3(BJ) that the state's uneven filling of the k-points may be an artefact of exact exchange.", "In HSE06+D3(BJ) the lowest site and saddle of the hop in the easiest direction have partly filled or nearly touching levels, so the energy and moment there may depend on the cell and the k-mesh, and no polaron was sought."]}, "run_times": ["r²SCAN+rVV10 relaxation of a clean slab (126 atoms): 224 s on 16 vCPUs (AMD EPYC).", "search for sites and paths on the learned potential PET-MAD-S v1.6.0 (127 atoms): 1,328 s on 8 vCPUs (AMD EPYC).", "r²SCAN+rVV10 single points that steer the search in the DFT code, 18 runs (127 atoms): 85 to 391 s each on 16 vCPUs (AMD EPYC, Intel Xeon).", "search for sites and paths on the learned potential PET-MAD-S v1.6.0, corrected to the DFT points so far, 12 runs (127 atoms): 1,519 to 6,952 s each on 8 vCPUs (AMD EPYC, Intel Xeon).", "r²SCAN+rVV10 points that settle a minimum, and its search for lower states, in the DFT code, 6 runs (127 atoms): 452 to 2,055 s each on 16 vCPUs (AMD EPYC).", "r²SCAN+rVV10 points that settle a saddle, and its search for lower states, in the DFT code, 24 runs (127 atoms): 427 to 19,042 s each on 16 vCPUs (AMD EPYC, Intel Xeon).", "r²SCAN+rVV10 single point of a clean slab, with the search for lower states, in the DFT code (126 atoms): 165 s on 16 vCPUs (AMD EPYC).", "r²SCAN+rVV10 states of a free atom in the DFT code (1 atoms): 38 s on 8 vCPUs (AMD EPYC).", "r²SCAN+rVV10 single point of a clean slab, for its band edges, in the DFT code (126 atoms): 7 s on one H200.", "r²SCAN+rVV10 single points for the adatom's vibrations in the DFT code, 2 runs (127 atoms): 1,340 to 1,703 s each on 16 vCPUs (Intel Xeon).", "rev-vdW-DF2 relaxation of a clean slab, 2 runs (126 atoms): 96 to 122 s each on 16 vCPUs (AMD EPYC).", "rev-vdW-DF2 single point of a clean slab, with the search for lower states, in the DFT code (126 atoms): 96 s on 16 vCPUs (AMD EPYC).", "rev-vdW-DF2 states of a free atom in the DFT code (1 atoms): 23 s on 8 vCPUs (AMD EPYC).", "rev-vdW-DF2 points that settle a minimum, and its search for lower states, in the DFT code, 6 runs (127 atoms): 459 to 1,409 s each on 16 vCPUs (AMD EPYC 9755, Intel Xeon).", "rev-vdW-DF2 points that settle a saddle, and its search for lower states, in the DFT code, 15 runs (127 atoms): 365 to 4,442 s each on 16 vCPUs (AMD EPYC, AMD EPYC 9755, Intel Xeon, Intel Xeon 6975P-C).", "search for sites and paths on the learned potential PET-MAD-S v1.6.0, corrected to the DFT points so far, 26 runs (127 atoms): 1,233 to 6,453 s each on 16 vCPUs (AMD EPYC, Intel Xeon).", "rev-vdW-DF2 single points that steer the search in the DFT code, 16 runs (127 atoms): 76 to 595 s each on 16 vCPUs (AMD EPYC, AMD EPYC 9755, Intel Xeon, Intel Xeon 6975P-C, Intel Xeon Platinum 8488C).", "rev-vdW-DF2 points that settle a saddle, and its search for lower states, in the DFT code, 13 runs (127 atoms): 54 to 188 s each on one H100.", "rev-vdW-DF2 single points that steer the search in the DFT code (127 atoms): 17 s on one H100.", "PBEsol relaxation of a clean slab, 2 runs (126 atoms): 41 to 105 s each on 16 vCPUs (AMD EPYC).", "PBEsol single point of a clean slab, with the search for lower states, in the DFT code (126 atoms): 71 s on 16 vCPUs (AMD EPYC).", "PBEsol states of a free atom in the DFT code (1 atoms): 12 s on 8 vCPUs (AMD EPYC).", "PBEsol points that settle a minimum, and its search for lower states, in the DFT code, 6 runs (127 atoms): 351 to 652 s each on 16 vCPUs (AMD EPYC, Intel Xeon).", "PBEsol points that settle a saddle, and its search for lower states, in the DFT code, 22 runs (127 atoms): 231 to 4,806 s each on 16 vCPUs (AMD EPYC, AMD EPYC 9755, Intel Xeon, Intel Xeon 6975P-C).", "PBEsol single points that steer the search in the DFT code, 11 runs (127 atoms): 111 to 296 s each on 16 vCPUs (AMD EPYC, AMD EPYC 9755, Intel Xeon, Intel Xeon 6975P-C).", "PBEsol points that settle a saddle, and its search for lower states, in the DFT code (127 atoms): 47 s on one H100.", "HSE06+D3(BJ) single point of a clean slab, with the search for lower states, in the DFT code (126 atoms): 57 s on one H200.", "HSE06+D3(BJ) states of a free atom in the DFT code (1 atoms): 24 s on 8 vCPUs (AMD EPYC).", "HSE06+D3(BJ) single point of a clean slab, for its band edges, in the DFT code (126 atoms): 9 s on one H200.", "HSE06+D3(BJ) single points, with the search for lower states, in the DFT code (127 atoms): 557 s on one H100."]}